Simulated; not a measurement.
{"material": "amorphous SiO₂/largely crystalline HfO₂ with an oxide layer of 75% Zr and 25% Nb", "family": "dipole layers between amorphous silica and largely crystalline hafnia", "design": {"dopant": "Nb", "codopant": "Zr", "share": 75}, "added_cations_1e14_per_cm2": {"Nb": 1.81, "Zr": 5.44}, "method": "Learned potentials made this structure. NEP89 quenched the two films, and PET-MAD relaxed them, and then, with every mass set to 25 u, melted the middle of the stack at 5000 K, held it at 3200 K for 4.5 ps, cooled it to 1400 K in 9 ps and then to 100 K, and relaxed it. r²SCAN at 500 eV (PAW, Γ point, dipole correction) then relaxed it for up to 12 steps, towards 0.12 eV/Å. Atoms tagged 0 stayed where the potentials put them, and those tagged 2 moved as one body. The undoped stacks' and crystalline oxides' values were calculated beforehand in the DFT code, with the same PAW files. A threshold shift is the vacuum step of a blank, which is the same stack with a layer of HfO₂, less this stack's.", "check_against_measurements": "This method missed its check: for six elements, differences between mean shifts were 0.32 V off, where 0.25 was allowed and predicting no change gives 0.44. That supports a large change's direction, and not its size. The other quantities are unchecked. No measured shift was compared for Nb. No measured shift was compared for Zr.", "limits": "There is no silicon channel, gate metal or fixed charge, and the layer was put at the interface by hand. The potentials have no explicit long-range electrostatics. PET-MAD's energies favour large dipoles more than r²SCAN's do, so it probably exaggerates differences between layers. The slab's free faces can set its gap. The melt's height is fixed by an assumed volume for each oxide, which the added thickness mostly repeats.", "note": "This is one small glass. Its step scatters from glass to glass by 0.6 to 1.2 V, depending on the layer, so only the mean of many is a prediction. A state's shares are as the DFT code divides it among the atoms, and another division would give other shares.", "zero_of_the_shifts": "The blank only adds HfO₂ to HfO₂, which should shift nothing, yet its vacuum step lies 0.26 ± 0.05 V from that of the stack with no layer, for an unknown cause. So the zero of these shifts is unsure by about that much, and those from the blank were mostly more negative than the measured ones. This layer's mean shift is negative from the blank and positive from the stack with no layer, so the calculation doesn't show which way it moves a threshold.", "threshold_shift_of_all_cells_V": {"mean": -0.087, "standard_error": 0.065, "cells": 128, "mean_from_the_stack_with_no_layer": 0.178}, "r2SCAN": {"vacuum_step_hafnia_less_silica_eV": -0.935, "slab_gap_eV": 3.235, "highest_filled_state_shares": {"O": 0.94, "Si": 0.0, "Hf": 0.05, "Nb": 0.0, "Zr": 0.01}, "lowest_empty_state_shares": {"O": 0.32, "Si": 0.01, "Hf": 0.04, "Nb": 0.5, "Zr": 0.13}, "threshold_shift_V": -0.092, "largest_force_left_eV_per_angstrom": 0.096, "dopants": {"Nb": {"effective_coordination_number": 5.43, "oxygen_bond_angstrom": 1.969, "share_of_its_oxygens_on_Si": 0.33, "share_of_its_oxygens_on_Hf": 0.25}, "Zr": {"effective_coordination_number": 4.69, "oxygen_bond_angstrom": 2.051, "share_of_its_oxygens_on_Si": 0.21, "share_of_its_oxygens_on_Hf": 0.64}}, "Si_O_Si_bridges": 43, "oxygens_on_one_Si": 10, "O_O_bonds": 0}, "structure_from_the_learned_potentials": {"cell_angstrom": [10.5, 10.5, 29.0], "elements": "O Si O Si O O O O O O Si O Si O O O O Si O Si O O O Si O O Si O O O O Si Si Si O O Si O Si O O O O O O O Si Si Si O Si O Si Si O Si O O O O Si O Si Si O O O O O O Si O O Hf O O O O O O O Hf O O Hf O O Hf Hf Hf Hf O O O O O Hf O O O O O Hf O Hf Hf Hf O Hf O Hf Hf O O O Hf O Hf Hf O O O O Hf O O O O O O Hf O O Hf O O Hf O O Hf Hf O O O Nb O O O O Zr Zr O O O Zr O O O O O Zr O Nb Zr O O Zr O O", "tags": "1000110001011011010110111001100111110001110011100010011110000100000001001121121222111222111222112121122121211221121121122122122221122211211222111111111111111111111111111", "positions_angstrom": [[1.195, 2.847, 10.274], [8.499, 0.38, 6.284], [6.005, 5.307, 7.877], [9.253, 5.872, 6.819], [5.567, 0.945, 12.403], [6.949, 3.615, 9.792], [2.183, 1.842, 8.065], [8.112, 10.235, 7.728], [0.698, 2.908, 6.145], [6.489, 8.925, 9.144], [9.8, 2.844, 6.992], [10.004, 5.888, 10.43], [0.973, 1.712, 9.157], [5.594, 0.103, 7.258], [2.859, 3.909, 11.953], [8.975, 0.113, 11.106], [1.512, 9.627, 7.734], [6.604, 8.217, 10.59], [10.091, 1.973, 8.328], [9.25, 7.124, 9.684], [4.427, 4.308, 9.663], [7.318, 10.379, 5.272], [6.246, 0.837, 9.739], [4.19, 3.582, 11.094], [6.918, 9.224, 11.852], [7.854, 5.862, 5.987], [1.434, 7.113, 5.97], [9.114, 0.259, 13.752], [2.765, 8.14, 9.693], [1.994, 0.681, 5.705], [9.397, 4.352, 7.358], [10.386, 9.838, 10.802], [1.401, 3.135, 11.844], [9.655, 5.281, 11.897], [4.693, 2.206, 16.017], [2.442, 0.689, 15.204], [5.011, 2.874, 6.069], [5.503, 6.865, 5.769], [4.252, 7.87, 5.777], [7.799, 7.154, 10.431], [4.158, 9.961, 10.733], [0.843, 0.316, 9.943], [9.069, 6.907, 8.083], [4.816, 9.271, 5.061], [10.058, 8.497, 9.954], [0.59, 9.576, 12.226], [7.09, 3.617, 11.422], [2.5, 8.381, 8.125], [2.096, 2.129, 6.461], [8.59, 2.023, 6.262], [3.771, 8.407, 10.927], [5.71, 4.23, 5.488], [5.738, 3.947, 8.753], [3.268, 8.364, 13.937], [5.15, 7.533, 10.877], [5.031, 0.782, 10.859], [9.772, 6.328, 13.107], [1.685, 7.072, 7.59], [0.053, 6.23, 5.851], [9.991, 10.393, 5.978], [1.025, 9.971, 6.204], [5.553, 3.831, 11.993], [6.66, 10.376, 8.44], [6.28, 5.552, 6.276], [3.852, 8.416, 7.244], [5.303, 1.534, 5.187], [3.381, 3.003, 6.035], [5.571, 2.79, 7.614], [1.128, 8.597, 5.375], [0.191, 4.097, 12.291], [5.718, 0.02, 5.635], [2.946, 6.941, 5.284], [1.576, 2.73, 19.908], [4.772, 9.249, 18.434], [6.446, 9.239, 22.119], [5.926, 8.224, 16.798], [1.173, 5.848, 15.66], [6.443, 3.992, 22.12], [1.358, 1.82, 12.797], [8.196, 3.666, 23.931], [8.196, 8.917, 23.932], [4.694, 5.106, 22.414], [1.843, 8.639, 14.722], [1.06, 0.193, 20.318], [10.204, 2.167, 19.936], [9.944, 9.24, 22.116], [1.202, 1.224, 23.879], [8.194, 10.355, 22.406], [1.501, 7.709, 16.638], [2.969, 1.329, 19.854], [9.643, 6.086, 15.046], [9.948, 1.265, 21.925], [4.696, 1.224, 23.878], [2.942, 3.993, 22.121], [1.971, 2.704, 17.065], [3.037, 0.265, 18.057], [4.696, 10.354, 22.407], [4.255, 9.625, 14.201], [1.193, 3.664, 23.939], [7.728, 2.25, 12.027], [5.16, 4.973, 16.267], [6.445, 6.516, 21.929], [2.944, 7.77, 23.51], [8.243, 5.431, 20.326], [2.944, 2.517, 23.506], [4.503, 3.569, 17.569], [9.945, 2.519, 23.507], [6.177, 4.205, 18.574], [10.214, 9.592, 19.163], [1.19, 8.917, 23.933], [1.195, 5.104, 22.413], [10.069, 6.408, 19.808], [0.803, 8.04, 19.976], [2.947, 1.27, 21.918], [8.122, 2.58, 19.49], [2.768, 6.353, 19.566], [4.691, 3.664, 23.934], [6.398, 6.033, 19.689], [8.021, 7.931, 17.117], [9.948, 3.989, 22.12], [8.188, 1.227, 23.876], [1.248, 5.363, 20.381], [1.201, 6.476, 23.882], [1.194, 10.356, 22.405], [0.874, 6.38, 18.123], [2.949, 6.52, 21.926], [2.943, 9.244, 22.124], [9.944, 6.516, 21.929], [8.197, 6.476, 23.884], [8.961, 7.954, 18.952], [8.13, 3.987, 17.913], [6.443, 1.266, 21.92], [4.696, 8.913, 23.932], [6.446, 7.768, 23.511], [3.989, 7.074, 14.571], [10.044, 4.112, 18.763], [9.945, 7.772, 23.508], [4.577, 2.345, 19.256], [5.747, 7.864, 19.399], [6.443, 2.518, 23.504], [8.197, 5.106, 22.411], [4.695, 6.473, 23.888], [7.808, 2.467, 16.687], [4.634, 10.375, 20.252], [7.694, 0.401, 12.481], [9.884, 7.693, 16.174], [7.657, 6.763, 15.248], [10.494, 0.961, 15.621], [8.113, 4.743, 11.92], [6.643, 1.174, 19.7], [4.858, 0.965, 14.519], [3.048, 8.15, 12.34], [6.116, 0.185, 18.109], [3.156, 7.81, 17.996], [0.819, 0.226, 13.837], [7.596, 6.066, 17.866], [6.803, 0.538, 14.586], [10.42, 1.147, 18.258], [2.97, 4.872, 18.105], [8.517, 9.876, 17.156], [5.637, 6.651, 15.578], [4.041, 2.022, 10.658], [1.579, 0.87, 16.872], [0.968, 4.502, 17.266], [4.52, 5.507, 20.249], [0.861, 9.454, 17.422], [8.437, 0.827, 15.876], [8.369, 0.044, 20.203], [9.525, 4.514, 16.282]]}, "structure_after_r2SCAN": {"cell_angstrom": [10.5, 10.5, 29.0], "elements": "O Si O Si O O O O O O Si O Si O O O O Si O Si O O O Si O O Si O O O O Si Si Si O O Si O Si O O O O O O O Si Si Si O Si O Si Si O Si O O O O Si O Si Si O O O O O O Si O O Hf O O O O O O O Hf O O Hf O O Hf Hf Hf Hf O O O O O Hf O O O O O Hf O Hf Hf Hf O Hf O Hf Hf O O O Hf O Hf Hf O O O O Hf O O O O O O Hf O O Hf O O Hf O O Hf Hf O O O Nb O O O O Zr Zr O O O Zr O O O O O Zr O Nb Zr O O Zr O O", "tags": "1000110001011011010110111001100111110001110011100010011110000100000001001121121222111222111222112121122121211221121121122122122221122211211222111111111111111111111111111", "positions_angstrom": [[1.198, 2.908, 10.221], [8.499, 0.38, 6.284], [6.005, 5.307, 7.877], [9.253, 5.872, 6.819], [5.616, 0.937, 12.361], [6.973, 3.617, 9.757], [2.183, 1.842, 8.065], [8.112, 10.235, 7.728], [0.698, 2.908, 6.145], [6.513, 8.924, 9.135], [9.8, 2.844, 6.992], [10.044, 5.797, 10.31], [0.977, 1.733, 9.15], [5.594, 0.103, 7.258], [2.885, 3.954, 11.915], [9.017, 0.026, 11.004], [1.512, 9.627, 7.734], [6.673, 8.212, 10.572], [10.091, 1.973, 8.328], [9.321, 7.1, 9.662], [4.432, 4.303, 9.656], [7.318, 10.379, 5.272], [6.27, 0.851, 9.725], [4.22, 3.58, 11.092], [6.946, 9.214, 11.839], [7.854, 5.862, 5.987], [1.434, 7.113, 5.97], [9.292, 0.245, 13.604], [2.808, 8.116, 9.673], [1.994, 0.681, 5.705], [9.397, 4.352, 7.358], [10.449, 9.793, 10.724], [1.443, 3.158, 11.791], [9.708, 5.265, 11.805], [4.968, 2.189, 15.839], [2.731, 0.675, 14.929], [5.011, 2.874, 6.069], [5.503, 6.865, 5.769], [4.252, 7.87, 5.777], [7.895, 7.18, 10.442], [4.214, 9.94, 10.682], [0.889, 0.332, 9.918], [9.069, 6.907, 8.083], [4.816, 9.271, 5.061], [10.182, 8.446, 9.866], [0.689, 9.484, 12.111], [7.141, 3.602, 11.382], [2.5, 8.381, 8.125], [2.096, 2.129, 6.461], [8.59, 2.023, 6.262], [3.86, 8.376, 10.863], [5.71, 4.23, 5.488], [5.738, 3.947, 8.753], [3.475, 8.282, 13.855], [5.231, 7.492, 10.824], [5.053, 0.78, 10.834], [9.89, 6.404, 12.902], [1.685, 7.072, 7.59], [0.053, 6.23, 5.851], [9.991, 10.393, 5.978], [1.025, 9.971, 6.204], [5.605, 3.812, 11.955], [6.66, 10.376, 8.44], [6.28, 5.552, 6.276], [3.852, 8.416, 7.244], [5.303, 1.534, 5.187], [3.381, 3.003, 6.035], [5.571, 2.79, 7.614], [1.128, 8.597, 5.375], [0.216, 4.082, 12.287], [5.718, 0.02, 5.635], [2.946, 6.941, 5.284], [1.964, 2.701, 19.607], [5.112, 9.198, 18.162], [6.805, 9.198, 21.819], [6.222, 8.188, 16.54], [1.455, 5.823, 15.388], [6.802, 3.951, 21.82], [1.452, 1.798, 12.654], [8.555, 3.625, 23.631], [8.554, 8.876, 23.632], [5.052, 5.065, 22.114], [2.045, 8.653, 14.57], [1.411, 0.169, 20.009], [10.579, 2.158, 19.665], [10.303, 9.199, 21.815], [1.561, 1.182, 23.578], [8.553, 10.314, 22.105], [1.806, 7.672, 16.442], [3.322, 1.282, 19.565], [9.933, 6.066, 14.838], [10.306, 1.224, 21.624], [5.055, 1.182, 23.578], [3.301, 3.952, 21.821], [2.253, 2.661, 16.774], [3.374, 0.233, 17.752], [5.055, 10.312, 22.106], [4.563, 9.442, 14.155], [1.552, 3.622, 23.638], [7.789, 2.225, 11.944], [5.585, 4.96, 16.022], [6.804, 6.475, 21.629], [3.303, 7.728, 23.21], [8.602, 5.354, 20.032], [3.303, 2.476, 23.206], [4.872, 3.58, 17.332], [10.304, 2.478, 23.206], [6.537, 4.17, 18.344], [10.492, 9.565, 18.905], [1.549, 8.876, 23.632], [1.554, 5.063, 22.113], [10.409, 6.386, 19.526], [1.106, 8.022, 19.68], [3.306, 1.229, 21.618], [8.488, 2.536, 19.236], [3.127, 6.292, 19.296], [5.049, 3.623, 23.634], [6.757, 5.997, 19.428], [8.316, 7.898, 16.9], [10.307, 3.948, 21.819], [8.546, 1.186, 23.576], [1.6, 5.328, 20.094], [1.56, 6.435, 23.582], [1.552, 10.315, 22.105], [1.218, 6.317, 17.864], [3.308, 6.478, 21.626], [3.302, 9.203, 21.824], [10.303, 6.474, 21.628], [8.555, 6.434, 23.584], [9.248, 7.918, 18.737], [8.484, 3.96, 17.674], [6.802, 1.225, 21.62], [5.055, 8.872, 23.632], [6.804, 7.726, 23.21], [4.084, 6.95, 14.514], [10.411, 4.054, 18.489], [10.304, 7.731, 23.208], [4.945, 2.285, 18.963], [6.099, 7.825, 19.12], [6.802, 2.477, 23.204], [8.556, 5.064, 22.111], [5.054, 6.432, 23.588], [8.086, 2.434, 16.477], [4.984, 10.329, 19.954], [7.788, 0.378, 12.424], [10.182, 7.63, 16.01], [7.956, 6.771, 15.031], [10.755, 0.895, 15.416], [8.161, 4.736, 11.885], [6.981, 1.161, 19.396], [5.004, 0.864, 14.423], [3.174, 8.104, 12.279], [6.48, 0.131, 17.814], [3.48, 7.78, 17.775], [1.028, 0.156, 13.664], [7.967, 6.026, 17.625], [7.004, 0.465, 14.428], [10.741, 1.133, 17.982], [3.316, 4.836, 17.804], [8.888, 9.828, 16.967], [5.922, 6.647, 15.29], [4.05, 2.017, 10.668], [1.858, 0.833, 16.647], [1.295, 4.459, 16.974], [4.873, 5.45, 19.96], [1.184, 9.431, 17.181], [8.677, 0.774, 15.691], [8.709, -0.001, 19.917], [9.824, 4.468, 16.031]]}, "run_times": ["melt and quench of 2 cells with the learned potential PET-MAD, 64 runs (169 atoms): 2,537 to 5,374 s each on 4 vCPUs (AMD EPYC, Intel Xeon).", "r²SCAN relaxation, 128 runs (169 atoms): 93 to 1,081 s each on 16 vCPUs (AMD EPYC, Intel Xeon).", "HSE06 single point, 4 runs (169 atoms): 486 to 819 s each on 16 vCPUs (AMD EPYC, Intel Xeon)."]}